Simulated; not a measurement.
{"property": "XPS core-level shifts at a defect", "host": "silicon", "formula": "Si", "space_group": "Fd-3m", "defect": "Zn on a site of Si next to an interstitial F", "symbol": "Zn_Si–F_i(-1)", "charge": -1, "series": ["Core-level shifts of Zn in silicon", "Core-level shifts of F in silicon", "Core-level shifts of the host's atoms around a guest on a site of Si next to an interstitial F in silicon"], "method": "Every value is calculated by DFT, and not measured, in the plane-wave PAW program VASP 6.6.1. The cell has 216 sites, on a lattice from r²SCAN in our DFT code, with one mean-value k-point, a cutoff of 410 eV, a finer grid for the density than usual and the PAW files F, Si_GW and Zn. The start is the lowest state of this charge in an earlier search of many sites, shapes and spins, in r²SCAN and HSE06. Its relaxation is in the meta-GGA r²SCAN, as a closed shell. That state's bonds, charges and core levels are used to choose at most three atoms, within 5.5 Å of the defect. On that structure, r²SCAN, the screened hybrid HSE06 and the GGA PBEsol give each one's binding energy as the difference of two total energies (ΔSCF), without and with a whole core hole. Its electron leaves the cell, the valence electrons relax, and the atoms and the other core electrons are held. The hole has no spin, and there is no spin–orbit coupling. Such an energy holds a constant of the PAW file, so only its shift is given, from a reference in the same supercell. Our own code aligns each cell with the perfect one by its far atoms' core levels, and takes out the potential of a charged defect's images, as Kumagai and Oba's point charges (Phys. Rev. B 89, 195205) in the crystal's calculated static permittivity. The warm-ups start from neutral atoms' density, which in a charged cell draws a harmless warning from VASP's mixer (BRMIX).", "definitions": "A positive shift is to a higher binding energy. It's that between two peaks of one sample, with one Fermi level, in the limit of few defects. A defect that moves the Fermi level also moves all the peaks together, which isn't counted. A charged defect's own potential is counted, with no screening by free carriers or by a nearby defect of the other sign. The initial-state part is from the Kohn–Sham core level in the ground state, and the screening part is the rest, which is negative where the electrons screen the hole better than at the reference. The final state is the one that an SCF with a closed shell reached, and there are no satellites, widths or intensities. Few atoms lie beside a dilute defect, so a shift doesn't show that its peak could be seen. A small v is a vacancy.", "lab_check": "This method missed its lab check, whose mark was a mean miss of 25%. On 36 shifts of a host's atom with one or two known bonds changed, r²SCAN's mean miss was 0.63 eV, or 56% of the measured shifts' mean size (59% in HSE06 and 52% in PBEsol). Of the 34 that were measured at 0.3 eV or more, it gave 33 the right sign and 1 almost no shift, but it gave the smaller shift of Si–H in silicon the wrong sign. All are lines of O, C, Si, Ge or As, so no metal's line was checked, and none was measured at a lone defect in a bulk crystal. They are of the same bond at a surface, at an interface or in a film, where its strain, screening and charge differ. Our shift was too large in 13 of the 14 where our defect was charged (mostly O–H), and too small in 15 of the 22 where it was neutral. On 6 shifts between two forms of a guest, mostly in heavily doped or implanted samples, r²SCAN's mean miss was 2.55 eV (89%), with every sign right. Most of that miss is from two shifts in SiO₂ between forms of opposite charge, which it made about 2.5 times too large.", "known_error": "In our tests in r²SCAN, a cell about twice as large moved 35 shifts at 16 charged defects by a mean 0.02 eV (1.5% of their mean size) and at most 0.08, and 12 shifts at 6 neutral ones by a mean 0.04 eV (6%) and at most 0.15, at a deep defect in silicon. A cutoff of 600 eV with harder PAW files for the light elements moved 20 shifts by a mean 0.01 eV (0.7%). Like atoms' core levels in the perfect cells differ by up to 0.04 eV, and mostly by under 0.01, so a shift of under 0.1 eV means little. Searching 61 defects again, with three times the random moves, found a lower state at 7 of their 183 stable charges (4%).", "notes": ["With one k-point, atoms that should be alike beside a deep defect in silicon can differ in their places and shifts, and the most shifted of them is the one given. ", "In our tests on a few gas molecules, the frozen core of this PAW file for Si made Si 2p shifts about 10% larger than all-electron ΔSCF's in PySCF with bonds to F or Cl, and about 20% with bonds to O."], "lines": [{"line": "Zn 2p", "atom": "Zn1", "which": "the defect's own Zn", "neighbours_in_r²SCAN": "1 F at 2.06 Å and 3 Si at 2.31 to 2.33 Å", "against": "the line of Zn_Si(-2) in the same crystal", "shift_eV": {"r²SCAN": 0.59, "HSE06": 0.59, "PBEsol": 0.5}, "agreement_between_methods": "The three methods agree on the sign. They span 0.09 eV, or 16% of their mean size.", "parts_in_r²SCAN_eV": {"initial_state": 0.12, "screening": 0.47}, "alignment_and_images_included_in_r²SCAN_eV": 0.23, "reference_sites_in_r²SCAN": [{"neighbours": "4 Si at 2.34 Å"}]}, {"line": "F 1s", "atom": "F2", "which": "the defect's own F", "neighbours_in_r²SCAN": "1 Si at 1.63 Å and 1 Zn at 2.06 Å", "against": "the line of F_i(+1) in the same crystal", "shift_eV": {"r²SCAN": -2.32, "HSE06": -2.36, "PBEsol": -2.16}, "agreement_between_methods": "The three methods agree on the sign. They span 0.20 eV, or 9% of their mean size.", "parts_in_r²SCAN_eV": {"initial_state": -2.37, "screening": 0.05}, "alignment_and_images_included_in_r²SCAN_eV": -0.45, "reference_sites_in_r²SCAN": [{"neighbours": "2 Si at 1.75 Å"}]}, {"line": "Si 2p", "atom": "Si6", "which": "the Si whose bonds the defect changes most, or one of several such, which is on or near a site of its own, 2.3 Å from the nearest part of the defect", "neighbours_in_r²SCAN": "3 Si at 2.31 to 2.34 Å, 1 Zn at 2.33 Å and 1 F at 2.94 Å", "against": "the line of Si in the perfect crystal", "shift_eV": {"r²SCAN": -1.1, "HSE06": -1.14, "PBEsol": -0.99}, "agreement_between_methods": "The three methods agree on the sign. They span 0.15 eV, or 14% of their mean size.", "parts_in_r²SCAN_eV": {"initial_state": -1.05, "screening": -0.05}, "alignment_and_images_included_in_r²SCAN_eV": -0.21, "reference_sites_in_r²SCAN": [{"neighbours": "4 Si at 2.36 Å"}]}], "structure_in_r²SCAN": {"shape": "One Zn lies 0.79 Å from a 4-fold site of Si, with 1 F at 2.06 Å and 3 Si at 2.31 to 2.33 Å. One F lies between the sites, with 1 Si at 1.63 Å and 1 Zn at 2.06 Å. Those two atoms are 2.06 Å apart.", "largest_force_eV_per_Å": 0.02, "triplet_above_the_closed_shell_at_this_structure_and_k_point_eV": 0.87, "nearest_and_most_shifted_atoms": {"columns": "atom, x, y and z (Å from the defect's middle), and initial-state shift (eV; F 1s, Si 2p and Zn 2p) from its own site in the perfect crystal, or for one of the defect's own atoms from its reference", "rows": ["Zn1 -0.537 0.494 0.726 +0.12", "F2 0.537 -0.494 -0.725 -2.37", "Si3 1.547 -1.574 -1.417 +0.49", "Si4 -1.523 -1.355 1.703 -1.03", "Si5 1.310 1.485 1.710 -1.03", "Si6 -1.569 1.524 -1.096 -1.05", "Si7 2.772 0.024 -2.589 -0.30", "Si8 -0.068 -2.793 -2.571 -0.28", "Si9 2.682 -2.721 0.265 -0.22", "Si10 -2.854 0.026 3.025 -0.39", "Si11 -0.067 2.819 3.029 -0.39", "Si12 -2.892 2.853 0.251 -0.44", "Si13 1.271 1.392 -3.810 -0.15", "Si14 -0.112 2.760 -2.444 -0.33", "Si15 -1.435 -1.307 -3.810 -0.14", "Si16 -2.805 0.073 -2.448 -0.33", "Si17 -0.111 -2.681 2.999 -0.35"]}, "references": {"F_i(+1)": "One F lies between the sites, with 2 Si at 1.75 Å. Of the host's other atoms, these have drawn apart: Si–Si from 2.36 to 3.50 Å.", "Zn_Si(-2)": "One Zn lies on a 4-fold site of Si, with 4 Si at 2.34 Å."}, "primitive_cell_Å": ["0.0000 2.7221 -2.7221", "-2.7221 -2.7221 0.0000", "0.0000 2.7221 2.7221"], "supercell_matrix": [[-3, -6, -3], [-3, 0, 3], [-3, 0, -3]], "nearest_image_Å": 16.3}, "run_times": ["r²SCAN relaxation in VASP, with core levels and a triplet's single point, 3 runs (216 to 217 atoms): 1,020 to 2,237 s each on 16 vCPUs (AMD EPYC, Intel Xeon).", "r²SCAN relaxation of the perfect cell in VASP, with core levels (216 atoms): 643 s on 16 vCPUs (AMD EPYC).", "r²SCAN single point in VASP, and its Bader charges in critic2 (216 atoms): 1,472 s on 16 vCPUs (AMD EPYC).", "r²SCAN single points without a core hole and with each, in VASP, from a semilocal warm-up, 4 runs (216 to 217 atoms): 660 to 6,441 s each on 16 vCPUs (AMD EPYC, Intel Xeon).", "HSE06 single point without a core hole, in VASP, from a semilocal warm-up, 4 runs (216 to 217 atoms): 1,165 to 1,610 s each on 16 vCPUs (AMD EPYC, Intel Xeon).", "HSE06 single point with a core hole, in VASP, from a semilocal warm-up, 6 runs (216 to 217 atoms): 1,392 to 2,086 s each on 16 vCPUs (AMD EPYC, Intel Xeon).", "PBEsol single points without a core hole and with each, in VASP, from a semilocal warm-up, 4 runs (216 to 217 atoms): 422 to 1,157 s each on 16 vCPUs (AMD EPYC, Intel Xeon).", "PBEsol single point without a core hole, in VASP, from a semilocal warm-up (216 atoms): 143 s on 16 vCPUs (Intel Xeon)."]}